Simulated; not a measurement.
{"property": "hyperfine couplings of a paramagnetic defect, as ESR and ENDOR would see them", "host": "Hf₀.₅Zr₀.₅O₂ in hafnia's polar orthorhombic form, with Hf and Zr in alternate (001) planes", "formula": "HfZrO4", "defect": "Sc on a site of Hf next to a vacancy of O", "symbol": "Sc_Hf–v_O", "charge": 0, "spin_S": "1/2", "lies_on": "site 2 of O's 4 kinds (2 Hf and 1 Zr at a mean 2.11 Å in the crystal)", "method": "Every coupling is calculated by DFT, and not measured, in the plane-wave PAW program VASP 6.6.1 (a patched build), with the tensors as in Szász, Hornos, Marsman and Gali (Phys. Rev. B 88, 075202). Each is under its method's name: the screened hybrid HSE06; DD-PBE0, an unscreened hybrid with a share of 1/ε∞ = 0.205 of exact exchange (with ε∞ from r²SCAN in our DFT code); the meta-GGA r²SCAN; or the GGA PBEsol. With less exact exchange a trapped carrier tends to spread further. The cell has 144 sites, on r²SCAN's lattice from our DFT code, with the Γ point alone, a cutoff of 400 eV and the PAW files Hf_sv, O, Sc_sv and Zr_sv_GW. The starting structure and the spin came from an earlier search over sites, shapes and spins, in r²SCAN and HSE06 in our DFT code. HSE06 relaxed it at that spin, aiming at forces under 0.05 eV/Å. Each method was then made self-consistent at that one structure and spin, from HSE06's orbitals. The contact term includes VASP's perturbative term for the core's polarisation at O and Sc, which VASP finds with a GGA's potential in every method. It leaves out the frozen core's polarisation at Hf and Zr. No quadrupole coupling is given for Hf, as the field gradient there depends too much on the PAW file or on spin–orbit coupling. The calculation is scalar-relativistic, with no spin–orbit coupling, and so has no g shift and no orbital term. It has no vibrations either. Nuclear spins, moments and abundances are from EasySpin's table, after Stone (IAEA INDC(NDS)-0658 and 0650).", "lab_check": "For nuclei other than transition-metal guests' own, the method passed its check against 73 measured couplings of 45 centres: HSE06's median error in a coupling's size was 7%, with 65 within 30%. DD-PBE0's was 7%, r²SCAN's 10% and PBEsol's 19%. HSE06's median error in 16 measured quadrupole couplings' sizes was 8%, and 58 of 71 centres had the point group of their source's model. Signs weren't checked, and many of the measured values were read from abstracts or from others' tables. Another 8 measured centres have no finished calculation.", "known_error": "In tests in HSE06 on a few centres, the largest coupling of the atom with the most spin changed by up to 7% in a cell twice as large (5 centres, in SiC, AlN, Si₃N₄ and HfO₂), by up to 3% with a higher cutoff and finer grids (9 centres), and by under 1% when relaxed further (10). In the first two of those tests, weaker couplings changed by up to 11% and 6%. All of those were at the Γ point. For five more centres in smaller cells of InGaZnO₄, In₂O₃ and ZnO, three of them at a mean-value point, the higher cutoff and finer grids changed none by over 4%. In narrower gaps the spin reaches further, and the errors are larger: for Se⁺ in Si, in PBEsol, 512 sites on a mesh changed the nearest Si's coupling by about 20%, and a weaker one by over a factor of two. Each PAW file was tested on a few small radicals or free ions, against all-electron X2C in PySCF in the same functional, with the coupling's operator by our own code. Each isotope below has VASP's error in a for the worst test with s-like spin, and for the worst with pure p or d spin, whose a comes from polarisation alone, where there was such a test. Those errors are percentages of the all-electron HSE06 value, and a positive one lies on the side away from zero. With p or d spin, much of r²SCAN's and PBEsol's difference from HSE06 in a is this error in the core's treatment, so b and the atoms' spins compare the functionals more fairly. The field gradients weren't tested in that way. Quadrupole couplings of B, Zn, Ga, Ge and In may be somewhat off. Searching 61 defects again, with three times the random moves, found a lower state at 7 of their 183 stable charges (4%).", "definitions": "Couplings are for H = S·A·I, with the state's whole spin S, and include the sign of the isotope's magnetic moment. The isotropic part a is the contact term. The axial part b is half of the dipolar principal value of largest size, so an axial tensor has a + 2b along its axis and a − b across it. At g = 2, 28.0 MHz splits a line by 1 mT. Vzz is the electric field gradient's principal value of largest size, and η is |Vxx − Vyy|/|Vzz|. In the methods other than HSE06, b and Vzz are from the principal values whose axes lie nearest to HSE06's. An atom's spin is the net spin, in electrons, of all the space that is nearer to it than to any other atom, so a vacancy's is shared among its neighbours. The parts by angular momentum are those within its PAW sphere, which misses much of a diffuse orbital and can take in some of a neighbour's. Places are in Å from the defect's middle. They and the axes are in the Cartesian frame of the primitive cell below. A small v is a vacancy.", "notes": ["A small a of Zr is rough, and wasn't used in finding the point group. The couplings were calculated with VASP's fine grid doubled. "], "structure_in_HSE06": {"in_words": "One Sc lies on a 7-fold site of Hf, with 6 O at 2.11 to 2.29 Å. A 3-fold site of O is empty, 2.16 Å from the Sc.", "atoms_as_element_x_y_z_spin": ["Sc 0.47 -0.89 0.39 0.20", "O -0.98 -1.82 1.61 0.00", "O 2.06 0.27 -0.45 0.04", "O 1.68 -2.18 1.61 0.00", "O 1.52 -2.21 -0.95 0.00", "O 0.96 0.21 2.16 0.01", "Hf -2.31 1.95 0.38 0.16", "Zr 0.12 1.94 -2.29 0.25", "O -1.16 -1.78 -0.94 0.03", "O -1.18 3.12 -0.94 0.07", "O -3.04 0.24 -0.39 0.04", "O -1.67 0.89 2.08 0.04", "O -1.66 0.92 -2.93 0.03", "O 1.43 2.90 -0.95 0.02"]}, "spin_on_all_atoms_by_element": {"HSE06": {"Hf": 0.17, "O": 0.35, "Sc": 0.2, "Zr": 0.28}, "DD-PBE0": {"Hf": 0.17, "O": 0.35, "Sc": 0.2, "Zr": 0.28}, "r²SCAN": {"Hf": 0.16, "O": 0.35, "Sc": 0.2, "Zr": 0.29}, "PBEsol": {"Hf": 0.16, "O": 0.35, "Sc": 0.19, "Zr": 0.29}}, "isotopes": {"⁴⁵Sc": {"I": "7/2", "γ/2π_MHz/T": 10.359, "Q_barn": -0.22, "natural_abundance_percent": 100.0, "tests_on_radicals": {"with pure d spin": {"all_electron_a_in_HSE06_MHz": -230, "VASP's_error_percent": {"HSE06": 3, "r²SCAN": -24, "PBEsol": 4}}, "with s-like spin": {"all_electron_a_in_HSE06_MHz": 1569, "VASP's_error_percent": {"HSE06": -4, "r²SCAN": 1, "PBEsol": -4}}, "VASP's_error_in_b_in_HSE06_percent": 13}}, "⁹¹Zr": {"I": "5/2", "γ/2π_MHz/T": -3.975, "Q_barn": -0.176, "natural_abundance_percent": 11.22, "tests_on_radicals": {"with pure d spin": {"all_electron_a_in_HSE06_MHz": 241, "VASP's_error_percent": {"HSE06": 16, "r²SCAN": 58}}, "with s-like spin": {"all_electron_a_in_HSE06_MHz": -255, "VASP's_error_percent": {"HSE06": -12, "r²SCAN": -9, "PBEsol": -10}}, "VASP's_error_in_b_in_HSE06_percent": 0}}, "¹⁷⁷Hf": {"I": "7/2", "γ/2π_MHz/T": 1.728, "Q_barn": 3.37, "natural_abundance_percent": 18.6, "tests_on_radicals": {"with pure d spin": "none", "with s-like spin": {"all_electron_a_in_HSE06_MHz": 511, "VASP's_error_percent": {"HSE06": 10, "r²SCAN": 10, "PBEsol": 12}}, "VASP's_error_in_b_in_HSE06_percent": -7}}, "¹⁷O": {"I": "5/2", "γ/2π_MHz/T": -5.774, "Q_barn": -0.0256, "natural_abundance_percent": 0.038, "tests_on_radicals": {"with s-like spin": {"all_electron_a_in_HSE06_MHz": -275, "VASP's_error_percent": {"HSE06": 3, "r²SCAN": 15, "PBEsol": 6}}, "with pure p spin": {"all_electron_a_in_HSE06_MHz": -58.8, "VASP's_error_percent": {"HSE06": 5, "r²SCAN": 69, "PBEsol": 19}}, "VASP's_error_in_b_in_HSE06_percent": 2}}}, "about_the_shells": "No symmetry was imposed on the runs. The approximate point group has those of the crystal's operations that keep the nearby atoms within 0.07 Å (0.2 Å in a flexible network, if its bonds match), and the main spins and their couplings within 15%, in HSE06 or on a mesh if one was run. Spins and tensors are averaged over it, since the supercell and its k-point often have less symmetry than the defect. Where they split like nuclei by more than that, the group found is too low. A shell is the nuclei of one element that lie about as far from the defect's middle and whose principal values match within about 5% of the largest, by symmetry or by chance. Its values are their mean, and its place, neighbours and axis are those of one of them. Only the defect's own atoms, those with the most spin and the most strongly coupled are given, and none that lies nearly as close to the defect's image in the next cell. The values are for one frozen structure, whose spin can be gathered on fewer atoms than ESR finds. A real centre that hops or tunnels between like distortions shows their average, and one on another of the host's sites may differ.", "approximate_point_group": "C1", "shells": [{"nucleus": "⁴⁵Sc", "count": 1, "role": "the defect's own", "place_Å": "0.47 -0.89 0.39", "from_the_nearest_atom_with_the_most_spin_Å": 3.91, "neighbours": "6 O at 2.11 to 2.29 Å", "spin_on_each_atom": {"HSE06": 0.197, "DD-PBE0": 0.198, "r²SCAN": 0.2, "PBEsol": 0.194}, "spin_in_its_sphere_in_HSE06": {"s": 0.009, "p": 0.013, "d": 0.065}, "isotropic_a_MHz": {"HSE06": 91.1, "DD-PBE0": 90.6, "r²SCAN": 103, "PBEsol": 88.1}, "core's_part_of_a_in_HSE06_MHz": -11.7, "axial_b_MHz": {"HSE06": 12.4, "DD-PBE0": 12.5, "r²SCAN": 12.7, "PBEsol": 12.3}, "principal_values_in_HSE06_MHz": [116, 80.8, 76.7], "axis_of_b_in_HSE06": "-0.54 0.77 -0.34", "quadrupole_coupling_eQVzz/h_MHz": {"HSE06": -24.9, "DD-PBE0": -24.7, "r²SCAN": -25.2, "PBEsol": -24.2}, "η_in_HSE06": 0.59}, {"nucleus": "⁹¹Zr", "count": 1, "role": "the one with the most spin in HSE06", "place_Å": "0.12 1.94 -2.29", "neighbours": "6 O at 2.02 to 2.22 Å", "spin_on_each_atom": {"HSE06": 0.246, "DD-PBE0": 0.243, "r²SCAN": 0.244, "PBEsol": 0.231}, "spin_in_its_sphere_in_HSE06": {"s": 0.022, "p": 0.005, "d": 0.095, "f": 0.001}, "isotropic_a_MHz": {"HSE06": -72.1, "DD-PBE0": -70.6, "r²SCAN": -68.0, "PBEsol": -73.7}, "axial_b_MHz": {"HSE06": -10.9, "DD-PBE0": -10.9, "r²SCAN": -10.2, "PBEsol": -10.6}, "principal_values_in_HSE06_MHz": [-93.9, -63.6, -58.9], "axis_of_b_in_HSE06": "-0.13 -0.66 0.74", "quadrupole_coupling_eQVzz/h_MHz": {"HSE06": -60.0, "DD-PBE0": -60.0, "r²SCAN": -60.2, "PBEsol": -59.6}, "η_in_HSE06": 0.22}, {"nucleus": "¹⁷⁷Hf", "count": 1, "place_Å": "-2.31 1.95 0.38", "from_the_nearest_atom_with_the_most_spin_Å": 3.61, "neighbours": "6 O at 2.02 to 2.22 Å", "spin_on_each_atom": {"HSE06": 0.155, "DD-PBE0": 0.153, "r²SCAN": 0.152, "PBEsol": 0.147}, "spin_in_its_sphere_in_HSE06": {"s": 0.002, "p": 0.005, "d": 0.054}, "isotropic_a_MHz": {"HSE06": 60.5, "DD-PBE0": 60.3, "r²SCAN": 60.2, "PBEsol": 62.5}, "axial_b_MHz": {"HSE06": 8.08, "DD-PBE0": 8.14, "r²SCAN": 7.81, "PBEsol": 8.13}, "principal_values_in_HSE06_MHz": [76.6, 53.5, 51.3], "axis_of_b_in_HSE06": "0.76 -0.55 -0.34"}, {"nucleus": "¹⁷O", "count": 1, "place_Å": "-1.18 3.12 -0.94", "from_the_nearest_atom_with_the_most_spin_Å": 2.22, "neighbours": "2 Hf at 2.09 to 2.34 Å and 2 Zr at 2.18 to 2.22 Å", "spin_on_each_atom": {"HSE06": 0.067, "DD-PBE0": 0.066, "r²SCAN": 0.065, "PBEsol": 0.061}, "spin_in_its_sphere_in_HSE06": {"s": 0.001, "p": 0.015}, "isotropic_a_MHz": {"HSE06": -12.0, "DD-PBE0": -11.7, "r²SCAN": -14.3, "PBEsol": -9.42}, "core's_part_of_a_in_HSE06_MHz": 2.49, "axial_b_MHz": {"HSE06": -3.98, "DD-PBE0": -3.97, "r²SCAN": -4.25, "PBEsol": -3.56}, "principal_values_in_HSE06_MHz": [-20.0, -8.14, -8.01], "axis_of_b_in_HSE06": "-0.48 0.79 -0.37", "quadrupole_coupling_eQVzz/h_MHz": {"HSE06": -0.97, "DD-PBE0": -0.98, "r²SCAN": -1.06, "PBEsol": -0.97}, "η_in_HSE06": 0.95}, {"nucleus": "¹⁷O", "count": 1, "place_Å": "2.06 0.27 -0.45", "from_the_nearest_atom_with_the_most_spin_Å": 3.15, "neighbours": "1 Hf at 2.03 Å, 1 Zr at 2.13 Å and 1 Sc at 2.14 Å", "spin_on_each_atom": {"HSE06": 0.041, "DD-PBE0": 0.041, "r²SCAN": 0.04, "PBEsol": 0.038}, "spin_in_its_sphere_in_HSE06": {"s": 0.001, "p": 0.012}, "isotropic_a_MHz": {"HSE06": -12.2, "DD-PBE0": -11.8, "r²SCAN": -13.2, "PBEsol": -9.23}, "core's_part_of_a_in_HSE06_MHz": 1.95, "axial_b_MHz": {"HSE06": -2.81, "DD-PBE0": -2.8, "r²SCAN": -3.14, "PBEsol": -2.4}, "principal_values_in_HSE06_MHz": [-17.8, -9.47, -9.32], "axis_of_b_in_HSE06": "0.86 -0.45 0.24", "quadrupole_coupling_eQVzz/h_MHz": {"HSE06": 0.88, "DD-PBE0": 0.83, "r²SCAN": 0.74, "PBEsol": 0.66}, "η_in_HSE06": 0.86}, {"nucleus": "¹⁷O", "count": 1, "place_Å": "-1.67 0.89 2.08", "from_the_nearest_atom_with_the_most_spin_Å": 4.84, "neighbours": "2 Zr at 2.05 to 2.16 Å and 1 Hf at 2.10 Å", "spin_on_each_atom": {"HSE06": 0.04, "DD-PBE0": 0.04, "r²SCAN": 0.04, "PBEsol": 0.039}, "spin_in_its_sphere_in_HSE06": {"s": 0.001, "p": 0.013}, "isotropic_a_MHz": {"HSE06": -8.85, "DD-PBE0": -8.73, "r²SCAN": -10.5, "PBEsol": -7.55}, "core's_part_of_a_in_HSE06_MHz": 2.12, "axial_b_MHz": {"HSE06": -2.94, "DD-PBE0": -2.96, "r²SCAN": -3.29, "PBEsol": -2.65}, "principal_values_in_HSE06_MHz": [-14.7, -5.96, -5.86], "axis_of_b_in_HSE06": "0.69 -0.25 -0.68", "quadrupole_coupling_eQVzz/h_MHz": {"HSE06": 1.32, "DD-PBE0": 1.29, "r²SCAN": 1.2, "PBEsol": 1.1}, "η_in_HSE06": 0.77}, {"nucleus": "⁹¹Zr", "count": 1, "place_Å": "-2.54 4.27 -2.19", "from_the_nearest_atom_with_the_most_spin_Å": 3.54, "neighbours": "7 O at 2.04 to 2.28 Å", "spin_on_each_atom": {"HSE06": 0.006, "DD-PBE0": 0.006, "r²SCAN": 0.007, "PBEsol": 0.008}, "spin_in_its_sphere_in_HSE06": {"s": 0.002, "d": 0.004}, "isotropic_a_MHz": {"HSE06": -11.6, "DD-PBE0": -11.8, "r²SCAN": -10.6, "PBEsol": -12.8}, "axial_b_MHz": {"HSE06": -0.55, "DD-PBE0": -0.56, "r²SCAN": -0.55, "PBEsol": -0.56}, "principal_values_in_HSE06_MHz": [-12.7, -11.5, -10.7], "axis_of_b_in_HSE06": "0.80 -0.48 0.35", "quadrupole_coupling_eQVzz/h_MHz": {"HSE06": 23.0, "DD-PBE0": 23.0, "r²SCAN": 22.8, "PBEsol": 22.9}, "η_in_HSE06": 0.27}, {"nucleus": "¹⁷O", "count": 1, "place_Å": "-3.04 0.24 -0.39", "from_the_nearest_atom_with_the_most_spin_Å": 4.06, "neighbours": "2 Hf at 2.02 to 2.20 Å and 1 Zr at 2.15 Å", "spin_on_each_atom": {"HSE06": 0.038, "DD-PBE0": 0.038, "r²SCAN": 0.037, "PBEsol": 0.035}, "spin_in_its_sphere_in_HSE06": {"s": 0.001, "p": 0.008}, "isotropic_a_MHz": {"HSE06": -7.93, "DD-PBE0": -7.76, "r²SCAN": -8.99, "PBEsol": -6.26}, "core's_part_of_a_in_HSE06_MHz": 1.3, "axial_b_MHz": {"HSE06": -2.04, "DD-PBE0": -2.03, "r²SCAN": -2.32, "PBEsol": -1.65}, "principal_values_in_HSE06_MHz": [-12.0, -5.99, -5.79], "axis_of_b_in_HSE06": "0.97 -0.11 -0.23", "quadrupole_coupling_eQVzz/h_MHz": {"HSE06": 1.68, "DD-PBE0": 1.64, "r²SCAN": 1.55, "PBEsol": 1.45}, "η_in_HSE06": 0.48}], "agreement_between_methods": {"about": "Each is against HSE06. The overlap is 1 − Σ|s − s′|/Σ(|s| + |s′|) over all atoms, and is 1 where their spins are the same. The counts and the mean are over the shells above that have a principal value of 5 MHz or more in HSE06, and the mean is of the changes' sizes, in the principal value whose axis lies nearest to that of HSE06's largest. DD-PBE0 has nearly HSE06's share of exact exchange in this host, so their agreement is little test.", "DD-PBE0": {"overlap_of_the_atoms'_spins": 0.99, "shells_with_the_same_sign_of_a": "8 of 8", "same_strongest_shell": true, "mean_change_in_the_largest_principal_value_percent": 1}, "r²SCAN": {"overlap_of_the_atoms'_spins": 0.99, "shells_with_the_same_sign_of_a": "8 of 8", "same_strongest_shell": true, "mean_change_in_the_largest_principal_value_percent": 10}, "PBEsol": {"overlap_of_the_atoms'_spins": 0.96, "shells_with_the_same_sign_of_a": "8 of 8", "same_strongest_shell": true, "mean_change_in_the_largest_principal_value_percent": 11}}, "host_crystal": {"space_group": "Pc", "primitive_cell_Å": ["0.0000 5.0511 0.0000", "-0.0077 0.0000 5.0781", "5.2654 0.0000 -0.0080"], "supercell_matrix": [[-2, 1, -1], [1, -2, -1], [-1, -2, 1]], "nearest_image_Å": 12.5}, "run_times": ["a rough start in PBEsol or PBEsol+U, an HSE06 relaxation, and the couplings in HSE06 and then in the three other methods, in VASP (143 atoms): 8,289 s on 16 vCPUs (Intel Xeon)."]}